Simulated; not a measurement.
{"formula": "BaTe2O6", "space_group": "Cmcm", "property": "elastic stiffness", "method": {"name": "r²SCAN, from the stresses under strains of about 1% with the atoms relaxed, at 0 K", "program": "dft", "known_error": "In our tests of r²SCAN on semiconductors and insulators without moments, the bulk modulus was typically 6% from the measured one (167 crystals), and the shear modulus 4%, mostly too high (57)."}, "notes": ["The constants are the independent ones, in Voigt's notation, with x along a and y in the plane of a and b.", "The first three moduli are a polycrystal's, as Hill's means of Reuss's and Voigt's bounds, and they give the sound speeds and the Debye temperature. The hydrostatic bulk modulus is a single crystal's, in the limit of zero pressure. The minimum conductivity is Cahill's estimate of what vibrations alone would carry in the same solid fully disordered, at high temperature, and isn't the crystal's.", "An elastically stable crystal can still have unstable vibrations.", "The values leave out spin–orbit coupling.", "The remaining notes are on the crystal's structure and ground state.", "The gap in r²SCAN is typically 20 to 30% too narrow, by our tests."], "caution": "Some of these results are doubtful; see the notes after them.", "structure": {"cell": {"a": 5.598, "b": 12.87, "c": 7.363}, "sites": [["Ba", "4c", 0, 0.2796, 0.25], ["Te", "4a", 0, 0, 0], ["Te", "4c", 0, 0.5852, 0.25], ["O", "4c", 0, 0.7272, 0.25], ["O", "4c", 0, 0.953, 0.25], ["O", "16h", 0.2362, 0.1051, 0.0449]], "relaxed_in": "r²SCAN", "starting_structure": "a calculated one from the Materials Project"}, "values": {"bulk_modulus_GPa": 86.7, "shear_modulus_GPa": 38.2, "young_modulus_GPa": 100, "poisson_ratio": 0.31, "elastically_stable": true, "elastic_constants_GPa": {"C11": 203, "C12": 33.1, "C13": 83.9, "C22": 102, "C23": 37.7, "C33": 245, "C44": 25.9, "C55": 64.7, "C66": 12.3}, "density_g_per_cm3": 6.12, "hydrostatic_bulk_modulus_GPa": 77.8, "bulk_modulus_bounds_GPa": [77.8, 95.5], "shear_modulus_bounds_GPa": [29.5, 46.9], "universal_anisotropy_index": 3.2, "bulk_over_shear_modulus": 2.27, "young_moduli_along_x_y_z_GPa": [170, 94.3, 204], "linear_compressibilities_along_x_y_z_per_TPa": [2.83, 8.17, 1.85], "longitudinal_sound_speed_km_per_s": 4.74, "transverse_sound_speed_km_per_s": 2.5, "mean_sound_speed_km_per_s": 2.8, "debye_temperature_K": 340, "minimum_lattice_thermal_conductivity_W_per_m_K": 0.9}, "measured": ["Measured: bulk modulus 88 GPa (synchrotron X-ray diffraction in a diamond-anvil cell)."], "ground_state": {"method": "r²SCAN", "program": "dft", "energy_above_hull_meV_per_atom": 0, "magnetic_order": "none"}, "notes_on_the_results": {"notes": ["The crystal is so anisotropic that its polycrystal's shear modulus, and what follows from that, is only a rough guide."]}, "run_times": {"this_property": ["r²SCAN relaxation in a fixed cell for the elastic constants, 5 runs (18 atoms, 80 k-points): from 20 s (1 step) to 93 s (7 steps) on 4 vCPUs, summing to 4.2 min.", "r²SCAN relaxation in a fixed cell for the elastic constants, 2 runs (18 atoms, 80 k-points): 18 s (7 steps) and 32 s (8 steps) on 16 vCPUs.", "Together these used 30 vCPU-minutes."]}}